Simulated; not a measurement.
{"subject": "A step of wet etching: the Si–C bond of Si(OH)₃–CH₂Cl, attacked in water by F⁻, with 3 further water molecules", "context": "The cluster is a free molecule that stands for one site of a low-k film, as made or after a plasma, with no lattice to hold it. The etchant is met in ammonium fluoride and buffered HF. Clusters and etchants are crossed systematically, so this needn't be a workable etch, and one step's rate isn't a film's etch rate.", "cluster_smiles": "O[Si:1](O)(O)[CH2:2]Cl", "etchant_smiles": "[F-:3]", "numbered_atoms": "1 is the centre, 2 leaves it, and 3 or an atom like it attacks. Protons on N, O, S and halogens are free to move, so the names are of the starting forms.", "total_charge": -1, "method": {"search": "A learned potential (OrbMol-v2), with a correction for the solvent that we fitted to DFT, searched at random for the complexes, intermediates and saddles, with protons passing directly or by way of the other molecules. It kept only paths on which the named etchant breaks the named bond, though a water may bind the centre too, and which leave the cluster's other bonds whole. So an attack by another of the molecules, on another bond or on a capping group may be faster. Most of that search ran on a quicker network that we taught to copy the potential, which then refined the lowest. All structures are closed shells, so no path by way of radicals, or of the solid's own electrons and holes, was searched.", "structures_and_vibrations": "B3LYP-D4 in PySCF, in a C-PCM continuum of water with SMD's radii (but at least 2 Å for metals), then converged the lowest candidates, followed each saddle downhill to both its ends by relaxations in short steps, and gave the vibrations, by differences of its forces. Its basis is def2-SVP on H to F, and def2-TZVP on heavier atoms without the main groups' f functions, with diffuse functions on N, chalcogens and halogens. Every structure, vibration and energy here is from DFT or beyond. ", "energies": "Final energies are single points by PySCF, in the def2-TZVPD basis with density fitting, in SMD's continuum of water at 25 °C, with SMD18's radii for Br and I and at least 2 Å for each metal. Elements past Kr have def2's scalar-relativistic core potentials, and there is no other relativity, no spin–orbit coupling and no counterpoise correction. The second continuum is C-PCM, with 1.2 times the van der Waals radii (1.32 Å for H, and at least 2.4 Å for metals) and no surface tensions. The values in a vacuum are on the same structures. There most ions with two or more negative charges don't bind their last electrons, which only the basis holds in. CCSD(T) is a composite estimate of its basis limit in a vacuum, with ωB97M-V's solvation energy added: Hartree–Fock in quadruple zeta, MP2's correlation extrapolated from triple and quadruple zeta (both by PySCF), and Psi4's DLPNO-CCSD(T) less its local MP2 in triple zeta, with its normal cut-offs, but for a tight one on pairs and looser ones on triples. The bases are jun-cc-pV(n+d)Z for H, B to F and Al to Cl, cc-pwCVnZ for the d block, and aug-cc-pwCVnZ less its highest diffuse shell for the heavier p block, with core potentials from Cu on. The d block's outer cores and the heavier p block's d shells are correlated, and other cores are frozen. On 14 small reactions of ours, the local approximation was 0.014 eV (0.6% of their mean size) from canonical CCSD(T) on average, and at most 0.04 eV (3%), and bound every complex a little too weakly.", "charges_and_bond_orders": "Charges, Wiberg's bond orders (both in intrinsic atomic orbitals) and frontier levels are ωB97M-V's in SMD. Atoms are numbered by their lines in that point's own structure, and angles are in degrees.", "free_energies": "A free energy adds to each method's energy the zero-point and thermal terms of a rigid rotor and harmonic oscillator, with Grimme's free-rotor entropy for soft modes, at 1 mol/L. Each state is the lowest arrangement that was found for it, with no symmetry number or entropy of conformers, so values are for one bond. Changes of conformer and of hydrogen bonds, the moves of protons away from an intermediate's centre or within the reactants' and products' complexes, and a metal's uptake of water are all taken to be fast.", "barriers_and_rates": "The barrier is the largest rise in free energy along the path, from the separate reactants, their complex, or any intermediate that is reached before that rise's top. B3LYP-D4, with estimated thermal terms, judges which minima off the path are so reached. But where such a minimum seemed deep enough to raise the barrier, and its way in lay within about 30 kJ/mol of that top, ωB97M-V at 25 °C settles it for all methods. Every method's barrier is along the path that is lowest by ωB97M-V, which needn't be its own lowest. Rates are Eyring's, with no tunnelling or recrossing. The continuum is that of pure water at 25 °C at every temperature, which is a rough stand-in for a hot or concentrated bath, and its own entropy is counted in the energy. Bringing molecules together costs a gas's entropy here, so a barrier from the separate reactants probably grows too fast with temperature, by roughly 15 kJ/mol in 100 K, and these rates give no reliable activation energy."}, "known_errors": "These calculations missed their check against measurements, in every method. On 31 measured rates of molecules in water, ωB97M-V's barriers are 13 kJ/mol (17%) off on average, which is over a hundredfold in rate. It orders 49 of 53 clearly different pairs of molecules' rates rightly, but its differences are about as far off as the measured ones are large. Against 19 etch rates of Si, Ge and their compounds, each taken as one site's barrier, it's 27 kJ/mol (30%) off, and orders only 16 of 21 clear pairs rightly, so it doesn't predict selectivities. Its 22 activation energies are 30 kJ/mol (51%) too low on average. No molecule tested an oxidation, fluoride's attack on Si, or any bond of Si or Ge but Si–O, and nothing tested HfO₂, ZrO₂, a low-k film or any III–V compound but AlN. In our own tests, three new searches in place of the one, with an earlier and less thorough way of following them up, moved 102 barriers by 4 kJ/mol (6%) on average, 13 of them by over 10, and by at most 26. Converging and vibrating the structures again in a triple-zeta basis on every atom moved 21 smaller cases' barriers by 1.2 kJ/mol (1.4%) on average, and by at most 4. The forces leave out the grid's response. Adding it, on a finer grid, moved 34 structures' free energies by 0.3 kJ/mol on average (0.4% of a typical barrier), and by at most 3.", "separate_reactants": {"about": "The zero of every level is the cluster alone at 1 mol/L, and the etchant together with its waters at 1 mol/L, each in the continuum.", "cluster": {"centre": "Si2", "centre's_charge": 1.87, "centre's_neighbours": [{"atoms": "Si2–C5", "group": "CH₂(Cl), which leaves", "length_ang": 1.867, "bond_order": 0.73, "charge": -0.72}, {"atoms": "Si2–O1", "group": "OH", "length_ang": 1.639, "bond_order": 0.75, "charge": -0.91, "hydrogen_bonds_accepted": 0, "angle_from_the_leaving_atom": 111}, {"atoms": "Si2–O3", "group": "OH", "length_ang": 1.641, "bond_order": 0.75, "charge": -0.91, "hydrogen_bonds_accepted": 0, "angle_from_the_leaving_atom": 112}, {"atoms": "Si2–O4", "group": "OH", "length_ang": 1.636, "bond_order": 0.77, "charge": -0.91, "hydrogen_bonds_accepted": 0, "angle_from_the_leaving_atom": 106}], "highest_filled_eV": -10.399, "lowest_empty_eV": 0.659}, "etchant_with_its_waters": {"molecules": "F⁻ + 3 H₂O", "highest_filled_eV": -11.043, "imaginary_modes_counted_as_real_per_cm": ["44i"]}}, "mechanism": "associative: the centre takes a new group, and the bond breaks afterwards", "lowest_path_found": [{"point": "the reactants' complex", "molecules": "SiCH₅O₃Cl + F⁻ + 3 H₂O", "free_energy_at_25_C_kJ_per_mol": {"ωB97M-V": 9.6, "PBE0-D3(BJ)": 4.8, "r²SCAN-D4": -0.3, "LC-ωPBE-D3(BJ)": 13.6, "CCSD(T)": 12.9, "ωB97M-V in C-PCM": 0.5}, "energy_without_thermal_terms_by_ωB97M-V_kJ_per_mol": -64.0, "centre": "Si2", "centre's_charge": 1.82, "centre's_neighbours": [{"atoms": "Si2–C5", "group": "CH₂(Cl), which leaves", "length_ang": 1.875, "bond_order": 0.73, "charge": -0.7}, {"atoms": "Si2–O1", "group": "OH", "length_ang": 1.641, "bond_order": 0.76, "charge": -0.95, "hydrogen_bonds_accepted": 0, "angle_from_the_leaving_atom": 111}, {"atoms": "Si2–O3", "group": "OH", "length_ang": 1.632, "bond_order": 0.79, "charge": -0.96, "hydrogen_bonds_accepted": 0, "angle_from_the_leaving_atom": 109}, {"atoms": "Si2–O4", "group": "OH", "length_ang": 1.638, "bond_order": 0.77, "charge": -0.95, "hydrogen_bonds_accepted": 0, "angle_from_the_leaving_atom": 104}]}, {"point": "saddle 1", "what": "Between the two ends of its descents, Si2–F7 forms.", "unstable_mode_per_cm": "117i", "that_mode_mostly_changes": ["Si2–F7"], "free_energy_at_25_C_kJ_per_mol": {"ωB97M-V": 39.8, "PBE0-D3(BJ)": 46.9, "r²SCAN-D4": 35.3, "LC-ωPBE-D3(BJ)": 51.6, "CCSD(T)": 43.5, "ωB97M-V in C-PCM": 39.1}, "energy_without_thermal_terms_by_ωB97M-V_kJ_per_mol": -37.6, "centre": "Si2", "centre's_charge": 1.81, "centre's_neighbours": [{"atoms": "Si2–C5", "group": "CH₂(Cl), which leaves", "length_ang": 1.895, "bond_order": 0.71, "charge": -0.69}, {"atoms": "Si2–O1", "group": "OH", "length_ang": 1.649, "bond_order": 0.76, "charge": -0.92, "hydrogen_bonds_accepted": 0, "angle_from_the_leaving_atom": 118}, {"atoms": "Si2–O3", "group": "OH", "length_ang": 1.687, "bond_order": 0.67, "charge": -0.94, "hydrogen_bonds_accepted": 0, "angle_from_the_leaving_atom": 105}, {"atoms": "Si2–O4", "group": "OH", "length_ang": 1.666, "bond_order": 0.72, "charge": -0.92, "hydrogen_bonds_accepted": 0, "angle_from_the_leaving_atom": 115}, {"atoms": "Si2–F7", "group": "F", "length_ang": 2.194, "bond_order": 0.21, "charge": -0.66, "hydrogen_bonds_accepted": 2, "angle_from_the_leaving_atom": 77}]}, {"point": "intermediate 1", "what": "an adduct", "molecules": "SiCH₅O₃ClF⁻ + 3 H₂O", "free_energy_at_25_C_kJ_per_mol": {"ωB97M-V": 33.1, "PBE0-D3(BJ)": 36.4, "r²SCAN-D4": 28.9, "LC-ωPBE-D3(BJ)": 43.1, "CCSD(T)": 31.7, "ωB97M-V in C-PCM": 24.6}, "energy_without_thermal_terms_by_ωB97M-V_kJ_per_mol": -48.0, "centre": "Si2", "centre's_charge": 1.82, "centre's_neighbours": [{"atoms": "Si2–C5", "group": "CH₂(Cl), which leaves", "length_ang": 1.911, "bond_order": 0.7, "charge": -0.69}, {"atoms": "Si2–O1", "group": "OH", "length_ang": 1.693, "bond_order": 0.68, "charge": -0.88, "hydrogen_bonds_accepted": 1, "angle_from_the_leaving_atom": 122}, {"atoms": "Si2–O3", "group": "OH", "length_ang": 1.741, "bond_order": 0.58, "charge": -0.91, "hydrogen_bonds_accepted": 1, "angle_from_the_leaving_atom": 98}, {"atoms": "Si2–O4", "group": "OH", "length_ang": 1.696, "bond_order": 0.67, "charge": -0.88, "hydrogen_bonds_accepted": 1, "angle_from_the_leaving_atom": 117}, {"atoms": "Si2–F7", "group": "F", "length_ang": 1.787, "bond_order": 0.43, "charge": -0.68, "hydrogen_bonds_accepted": 0, "angle_from_the_leaving_atom": 85}]}, {"point": "saddle 2", "what": "Between the two ends of its descents, Si2–C5 breaks and H12 moves from O3 to C5.", "unstable_mode_per_cm": "365i", "that_mode_mostly_changes": ["C5–H12"], "free_energy_at_25_C_kJ_per_mol": {"ωB97M-V": 124.6, "PBE0-D3(BJ)": 126.0, "r²SCAN-D4": 116.3, "LC-ωPBE-D3(BJ)": 146.5, "CCSD(T)": 123.1, "ωB97M-V in C-PCM": 112.8}, "energy_without_thermal_terms_by_ωB97M-V_kJ_per_mol": 57.0, "centre": "Si2", "centre's_charge": 1.96, "centre's_neighbours": [{"atoms": "Si2–C5", "group": "CH₂(Cl), which leaves", "length_ang": 2.811, "bond_order": 0.14, "charge": -0.79}, {"atoms": "Si2–O1", "group": "OH", "length_ang": 1.64, "bond_order": 0.74, "charge": -0.89, "hydrogen_bonds_accepted": 1, "angle_from_the_leaving_atom": 83}, {"atoms": "Si2–O3", "group": "OH", "length_ang": 1.643, "bond_order": 0.73, "charge": -0.93, "hydrogen_bonds_accepted": 1, "angle_from_the_leaving_atom": 71}, {"atoms": "Si2–O4", "group": "OH", "length_ang": 1.639, "bond_order": 0.75, "charge": -0.91, "hydrogen_bonds_accepted": 0, "angle_from_the_leaving_atom": 84}, {"atoms": "Si2–F7", "group": "F", "length_ang": 1.629, "bond_order": 0.59, "charge": -0.59, "hydrogen_bonds_accepted": 1, "angle_from_the_leaving_atom": 173}], "other_changing_bonds": [{"atoms": "O3–H12", "length_ang": 1.027, "bond_order": 0.65}, {"atoms": "C5–H12", "length_ang": 1.824, "bond_order": 0.16}]}, {"point": "the products' complex", "molecules": "SiH₂O₃F⁻ + CH₃Cl + 3 H₂O", "free_energy_at_25_C_kJ_per_mol": {"ωB97M-V": -70.5, "PBE0-D3(BJ)": -68.1, "r²SCAN-D4": -80.4, "LC-ωPBE-D3(BJ)": -60.7, "CCSD(T)": -73.0, "ωB97M-V in C-PCM": -75.6}, "energy_without_thermal_terms_by_ωB97M-V_kJ_per_mol": -136.4, "centre": "Si2", "centre's_charge": 1.92, "centre's_neighbours": [{"atoms": "Si2–C5", "group": "CH₃(Cl), which leaves", "length_ang": 3.864, "bond_order": 0, "charge": -0.43}, {"atoms": "Si2–O1", "group": "O", "length_ang": 1.576, "bond_order": 0.99, "charge": -1.09, "hydrogen_bonds_accepted": 2}, {"atoms": "Si2–O3", "group": "OH", "length_ang": 1.64, "bond_order": 0.74, "charge": -0.96, "hydrogen_bonds_accepted": 0}, {"atoms": "Si2–O4", "group": "OH", "length_ang": 1.656, "bond_order": 0.7, "charge": -0.93, "hydrogen_bonds_accepted": 0}, {"atoms": "Si2–F7", "group": "F", "length_ang": 1.633, "bond_order": 0.58, "charge": -0.61, "hydrogen_bonds_accepted": 0}]}], "barrier": {"at_25_C_kJ_per_mol": {"ωB97M-V": 124.6, "PBE0-D3(BJ)": 126.0, "r²SCAN-D4": 116.6, "LC-ωPBE-D3(BJ)": 146.5, "CCSD(T)": 123.1, "ωB97M-V in C-PCM": 112.8}, "range_over_the_methods_kJ_per_mol": 33.7, "that_range_as_percent_of_ωB97M-V's_barrier": 27, "by_ωB97M-V_it_runs": "from the separate reactants to saddle 2", "its_parts_by_ωB97M-V_kJ_per_mol": {"energy_in_a_vacuum": -52.8, "the_continuum": 109.8, "zero_point_energy": 8.8, "thermal_enthalpy": -3.9, "minus_T_times_entropy": 62.7}, "the_same_rise_by_the_structures'_B3LYP-D4_kJ_per_mol": 143.8}, "rates": [{"celsius": 25, "barrier_by_ωB97M-V_kJ_per_mol": 124.6, "log10_of_the_rate_per_second_with_1_mol_per_L_of_etchant": {"ωB97M-V": -9.0, "PBE0-D3(BJ)": -9.3, "r²SCAN-D4": -7.6, "LC-ωPBE-D3(BJ)": -12.9, "CCSD(T)": -8.8, "ωB97M-V in C-PCM": -7.0}, "log10_of_the_dilute_rate_constant_from_the_separate_reactants_by_ωB97M-V_L_per_mol_s": -9.0}, {"celsius": 80, "barrier_by_ωB97M-V_kJ_per_mol": 135.9, "log10_of_the_rate_per_second_with_1_mol_per_L_of_etchant": {"ωB97M-V": -7.2, "PBE0-D3(BJ)": -7.4, "r²SCAN-D4": -6.0, "LC-ωPBE-D3(BJ)": -10.5, "CCSD(T)": -7.0, "ωB97M-V in C-PCM": -5.5}}], "net_reaction": {"about": "That bond's reaction with the neutral reagent, between separate molecules in the continuum with no explicit water, each at 1 mol/L but for water, which is pure. Against eight measured equilibria, ωB97M-V's net reactions are 28 kJ/mol (109%) too favourable for the four in which HF replaces a borate's OH, and 6 (47%) off on average for the rest. Against the NBS tables (Wagman et al., J. Phys. Chem. Ref. Data 11, Suppl. 2, 1982), ωB97M-V in SMD hydrates a lone HF 14 kJ/mol (43%) too weakly, and a water 4 kJ/mol (16%) too strongly, which by itself makes the side with HF too high.", "smiles": "F + O[Si](O)(O)CCl >> CCl + O[Si](O)(O)F", "free_energy_at_25_C_kJ_per_mol": {"ωB97M-V": -146.3, "PBE0-D3(BJ)": -140.0, "r²SCAN-D4": -151.9, "LC-ωPBE-D3(BJ)": -141.3, "CCSD(T)": -147.8, "ωB97M-V in C-PCM": -150.0}, "energy_without_thermal_terms_by_ωB97M-V_kJ_per_mol": -140.7}, "starts_in_the_search": 7473, "series": ["Si(OH)₃ bound to an organic group, in which what changes is the group that leaves", "Si(OH)₃–CH₂Cl with each etchant"], "structures_ang": {"the separate cluster": ["O 1.268 0.810 -1.209", "Si 0.463 0.062 0.006", "O 0.929 -1.512 -0.029", "O 0.839 0.818 1.407", "C -1.383 0.252 -0.204", "Cl -2.300 -0.681 1.063", "H 1.283 0.409 -2.092", "H 0.562 -2.136 0.615", "H 1.751 0.803 1.734", "H -1.716 -0.127 -1.179", "H -1.695 1.302 -0.113"], "the reactants' complex": ["O -0.993 0.624 0.988", "Si -0.807 0.797 -0.634", "O 0.771 0.750 -1.050", "O -1.707 -0.337 -1.399", "C -1.535 2.418 -1.231", "Cl -0.773 3.846 -0.393", "F 2.405 -0.362 0.545", "O 1.123 -2.597 0.813", "O -0.807 -2.853 -1.079", "O 1.240 0.884 2.489", "H -0.215 0.792 1.581", "H 1.441 0.303 -0.442", "H -1.408 -1.284 -1.315", "H -1.375 2.567 -2.307", "H -2.613 2.478 -1.030", "H 1.631 -1.739 0.726", "H 0.696 -2.548 1.681", "H -0.083 -2.773 -0.402", "H -0.370 -3.185 -1.878", "H 1.580 1.789 2.543", "H 1.798 0.431 1.793"], "saddle 1": ["O -0.488 -0.839 -1.335", "Si 1.025 -0.887 -0.683", "O 1.691 -1.761 -1.963", "O 1.360 -1.960 0.547", "C 2.016 0.728 -0.626", "Cl 3.484 0.787 -1.716", "F 0.101 0.184 0.994", "O -2.028 -0.890 2.089", "O -1.082 2.449 0.431", "O -2.858 0.374 -0.299", "H -1.220 -0.389 -0.864", "H 2.651 -1.873 -1.939", "H 1.077 -1.619 1.409", "H 2.396 0.920 0.384", "H 1.391 1.580 -0.922", "H -1.961 -1.853 2.001", "H -1.171 -0.539 1.732", "H -0.551 1.639 0.657", "H -0.636 2.831 -0.339", "H -2.407 1.226 -0.111", "H -2.792 -0.110 0.553"], "intermediate 1": ["O -0.670 1.684 -0.346", "Si 0.780 0.846 -0.091", "O 0.232 -0.358 -1.222", "O 0.910 -0.279 1.171", "C 2.399 1.334 -0.982", "Cl 3.047 0.189 -2.256", "F 1.225 2.131 1.069", "O -3.152 0.406 -0.302", "O -0.701 -2.364 1.903", "O -1.820 -2.053 -0.656", "H -0.729 2.478 0.204", "H 0.949 -0.875 -1.614", "H 1.224 0.127 1.993", "H 3.215 1.441 -0.258", "H 2.274 2.300 -1.492", "H -2.307 0.909 -0.324", "H -2.848 -0.522 -0.412", "H -1.265 -2.027 2.616", "H -0.120 -1.601 1.657", "H -1.576 -2.302 0.262", "H -1.067 -1.462 -0.920"], "saddle 2": ["O -0.907 1.302 0.053", "Si -0.232 0.292 1.155", "O 0.193 -1.203 0.625", "O -0.811 0.422 2.683", "C -2.555 -1.225 0.708", "Cl -3.368 -0.379 -0.766", "F 1.213 1.017 1.358", "O 2.989 1.022 -1.038", "O 1.951 -1.504 -1.462", "O 0.728 2.419 -2.001", "H -1.739 0.980 -0.353", "H -0.769 -1.547 0.526", "H -1.673 0.003 2.828", "H -3.215 -0.931 1.543", "H -2.778 -2.290 0.516", "H 2.695 0.097 -1.228", "H 1.572 1.976 -1.759", "H 1.312 -1.476 -0.708", "H 2.565 -2.221 -1.244", "H 0.105 2.089 -1.322", "H 2.722 1.158 -0.115"], "the products' complex": ["O -0.761 1.107 0.980", "Si -1.144 1.581 -0.473", "O 0.067 1.537 -1.579", "O -2.461 0.834 -1.142", "C 0.393 -1.953 -0.747", "Cl -1.324 -2.380 -1.143", "F -1.673 3.126 -0.482", "O 2.585 1.024 -0.698", "O 1.661 0.657 1.819", "O -2.013 -0.941 2.114", "H 0.377 -1.273 0.110", "H 0.991 1.357 -1.266", "H -2.384 -0.129 -1.240", "H 0.915 -2.885 -0.507", "H 0.826 -1.469 -1.628", "H 2.891 0.184 -1.071", "H 2.358 0.821 0.249", "H 1.681 -0.266 2.114", "H 0.708 0.819 1.517", "H -1.556 -0.166 1.672", "H -2.138 -1.584 1.402"]}, "run_times": ["search by a learned potential (OrbMol-v2) plus a model of solvation, 3 runs (10 to 21 atoms): 54 to 1,608 s each on 16 vCPUs (AMD EPYC, Intel Xeon).", "convergence of saddles, with the descents to their ends, by B3LYP-D4 in C-PCM water, in PySCF, 2 runs (21 atoms): 485 to 572 s each on 8 vCPUs (Intel Xeon).", "relaxation of the lowest candidates by B3LYP-D4 in C-PCM water, in PySCF, 3 runs (21 atoms): 353 to 475 s each on 8 vCPUs (AMD EPYC, Intel Xeon).", "vibrations by B3LYP-D4 in C-PCM water, in PySCF, 5 runs (21 atoms): 385 to 457 s each on 16 vCPUs (AMD EPYC, Intel Xeon).", "relaxation of the lowest candidates by B3LYP-D4 in C-PCM water, in PySCF, 5 runs (2 to 11 atoms): 12 to 149 s each on 4 vCPUs (AMD EPYC, Intel Xeon).", "vibrations by B3LYP-D4 in C-PCM water, in PySCF, 5 runs (2 to 11 atoms): 7 to 154 s each on 4 vCPUs (AMD EPYC, Intel Xeon).", "search by a learned potential (OrbMol-v2) plus a model of solvation, 3 runs (2 to 8 atoms): 11 to 142 s each on 4 vCPUs (AMD EPYC).", "def2-TZVPD single points in PySCF, in four functionals in SMD water, and in ωB97M-V also in C-PCM and a vacuum, 10 runs (2 to 21 atoms): 11 to 493 s each on 4 vCPUs (AMD EPYC, Intel Xeon)."]}